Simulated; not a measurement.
{"formula": "As2S3", "space_group": "P2_1/c", "property": "relaxed structure and ground state", "method": {"name": "AM05", "program": "VASP 6.6.1", "in_general": "The crystal is relaxed with density functional theory in VASP, a plane-wave PAW code, using AM05, a GGA functional, with spin. DFT starts from a learned potential's guess (PET-MAD or PET-OMat) where that lies near the starting structure, and from the starting structure too where the guess goes far. A few collinear magnetic orders are tried wherever a moment survives, and the relaxation keeps the starting symmetry unless such an order lowers it. All this is at 0 K, for perfectly ordered crystals, without zero-point energy, spin–orbit coupling, a Hubbard U or long-range dispersion forces. VASP gives the energies, forces and stresses, and our own optimiser moves the atoms and the cell, with the stress corrected for the finite cutoff."}, "caution": "Some of these results are doubtful; see the notes after them.", "values": {"volume_Å3_per_atom": 39.61, "density_g_per_cm3": 2.06, "band_gap_eV": 2.18, "least_direct_gap_eV": 2.41, "magnetic_order": "none"}, "structure": {"cell": {"a": 4.406, "b": 15.924, "c": 12.118, "beta": 111.32}, "sites": [["As", "4e", -0.036, 0.2926, 0.2022], ["As", "4e", 0.2507, 0.2078, -0.0116], ["S", "4e", 0.1869, 0.7315, 0.1547], ["S", "4e", 0.0406, 0.1682, 0.127], ["S", "4e", 0.5231, 0.6679, 0.9363]], "relaxed_in": "AM05", "starting_structure": "a measured one from the Crystallography Open Database", "before_relaxation": {"space_group": "P2_1/c", "cell": {"a": 4.256, "b": 9.577, "c": 12.191, "beta": 109.75}, "sites": [["As", "4e", 0.098, 0.3083, 0.2353], ["As", "4e", 0.374, 0.1788, 0.0132], ["S", "4e", 0.0634, 0.7065, 0.1223], ["S", "4e", 0.1627, 0.1028, 0.1526], ["S", "4e", 0.3934, 0.6213, 0.9015]]}}, "measured": ["The calculation began from the structure of COD 9008211 (Mullen and Nowacki, Zeitschrift für Kristallographie 136, 48, 1972)."], "notes_on_the_results": {"notes": ["Relaxed As₂S₃: space group P2_1/c, 20 atoms in the primitive cell, 39.61 Å³ per atom, 2.06 g/cm³", "Neighbours: As1 has 3 S (1 at 2.26, 1 at 2.28 and 1 at 2.29 Å) [AsS₃ trigonal pyramid]. As2 has 3 S (1 at 2.25, 1 at 2.28 and 1 at 2.29 Å) [AsS₃ trigonal pyramid]. S1 has 2 As at 2.29 Å (90° apart). S2 has 2 As at 2.26 and 2.28 Å (102° apart). S3 has 2 As at 2.25 and 2.28 Å (102° apart).", "The strongest bonds, judged by their lengths, form layers, and the shortest contact between those is S–S at 5.59 Å.", "DFT ends in this structure from the starting structure.", "Elemental S couldn't be calculated in AM05, so there is no formation energy.", "Magnetism: no moments survive from a start with parallel spins.", "Band gap (AM05): 2.18 eV, indirect, from a point near k = (0.28, 0.12, −0.31) to Γ. The least direct gap is 2.41 eV, at Γ. Here k is in the reciprocal axes of the conventional cell."], "on_the_method": {"caveats": ["Its layers, chains or molecules are all but unbound in this functional, so its volume probably depends on where the relaxation stopped."]}}, "run_times": {"this_calculation": ["VASP, AM05 single point, 2 runs (20 atoms, spin-polarised, light settings): 54 s (12 k-points) and 70 s (8 k-points) on 32 vCPUs.", "The learned potential PET-OMat, finite-difference Hessian to precondition DFT's relaxation, 11 runs (20 atoms): 9 to 12 s each on 4 vCPUs (AMD EPYC), summing to 2.0 min.", "VASP, AM05 relaxation, 11 runs (20 atoms): from 5.2 min (8 k-points, 13 steps) to 54 min (8 k-points, 10 steps) on 32 vCPUs, summing to 3.7 h.", "VASP, AM05 single point with band energies (20 atoms, 12 k-points, bands at 123 k-points): 5.5 min on 32 vCPUs (Intel Xeon).", "Together these used 123 vCPU-hours."]}}